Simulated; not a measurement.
{"formula": "SrCuCrS3", "space_group": "P2_1/m", "property": "phonon spectrum", "method": {"name": "harmonic phonons by finite displacements in r²SCAN", "program": "The DFT code for the forces and phonopy 4.13 for the interpolation, with our own scripts for the force constants and sums", "known_error": "In our tests of r²SCAN on magnetic insulators, mostly with a U, the highest optical frequency at Γ, without any longitudinal shift, was typically 1% from the measured one and at worst 35% (17 crystals), and the entropy, which lacks the spins' part, up to 22% too low (4)."}, "notes": ["The force constants are from frozen waves at 8 distinct wavevectors, on a superlattice that is at least 7 Å across.", "The LO–TO splitting is from Born charges and ε∞ found by perturbation theory with PBEsol+U, on the crystal as relaxed in PBEsol+U, with a U of 2.8 eV on Cr, so the longitudinal modes and the highest frequency are less sure than the rest.", "The optical frequencies at Γ are without the shift of the longitudinal modes.", "On a superlattice under 10 Å across the displacements may be off by 5% or more, since it has few of the long waves on which they rest.", "The sums over the modes are given whether or not the crystal survives to each temperature, and leave out anharmonicity, thermal expansion and the spins' part.", "An instability between the calculated wavevectors could be missed, as could a weak one to a uniform strain.", "The Debye temperature is that of a Debye spectrum with the same mean frequency, and can lie far from the usual one, which rests on the sound waves.", "The dispersion's lines are in the reciprocal axes of the conventional cell, and run from Γ up to the wave that doubles the primitive cell. A point with * is interpolated, which is least sure for the lowest branches, and can make a real mode imaginary. At ζ = 0 the longitudinal modes have their shift for that direction. On a superlattice under 10 Å across, a low mode with * can be off by half or more, as one was in our test of HfVGe.", "Wavevectors q are in the reciprocal axes of the conventional cell.", "The remaining notes are on the crystal's structure and ground state.", "r²SCAN can choose the wrong magnetic order, or give one to a crystal that really has none."], "caution": "The crystal's structure or ground state is in some doubt; see the notes after the results.", "values": {"has_imaginary_modes": false, "highest_frequency_cm-1": 338, "optical_frequencies_at_gamma_cm-1": [64, 77, 86, 93, 102, 122, 122, 123, 127, 132, 142, 150, 154, 167, 210, 212, 218, 225, 232, 246, 247, 261, 262, 274, 274, 276, 283, 294, 297, 308, 317, 318, 320], "highest_longitudinal_frequency_at_gamma_cm-1": 332, "frequencies_at_zone_boundary_cm-1": {"q = (1/2, 0, 1/2)": [31, 60, 74, 75, 92, 94, 95, 105, 108, 111, 123, 132, 140, 143, 145, 147, 163, 208, 218, 225, 226, 231, 243, 244, 261, 262, 273, 276, 283, 284, 290, 302, 318, 320, 327, 336], "q = (0, 0, 1/2)": [45, 51, 56, 61, 80, 91, 99, 102, 110, 111, 119, 127, 136, 144, 149, 155, 163, 202, 215, 218, 224, 232, 251, 256, 262, 271, 274, 277, 284, 287, 289, 291, 317, 320, 320, 338], "q = (1/2, 0, 0)": [55, 60, 67, 68, 80, 93, 95, 102, 108, 116, 119, 131, 137, 139, 145, 153, 158, 202, 221, 225, 226, 229, 254, 257, 260, 260, 274, 278, 278, 287, 297, 298, 305, 320, 325, 335], "q = (0, 1/2, 0)": [70, 70, 86, 86, 102, 102, 108, 108, 137, 137, 150, 150, 159, 159, 183, 183, 219, 219, 237, 237, 245, 245, 249, 249, 262, 262, 269, 269, 283, 283, 301, 301, 307, 307, 312, 312], "q = (0, 1/2, 1/2)": [71, 71, 85, 85, 101, 101, 109, 109, 134, 134, 146, 146, 170, 170, 181, 181, 219, 219, 236, 236, 238, 238, 251, 251, 255, 255, 280, 280, 287, 287, 298, 298, 303, 303, 316, 316], "q = (1/2, 1/2, 0)": [72, 72, 85, 85, 101, 101, 110, 110, 133, 133, 156, 156, 161, 161, 183, 183, 219, 219, 231, 231, 245, 245, 252, 252, 253, 253, 278, 278, 287, 287, 296, 296, 304, 304, 314, 314], "q = (1/2, 1/2, 1/2)": [74, 74, 85, 85, 101, 101, 110, 110, 134, 134, 146, 146, 172, 172, 180, 180, 220, 220, 236, 236, 241, 241, 247, 247, 263, 263, 272, 272, 280, 280, 302, 302, 306, 306, 313, 313]}, "dispersion_cm-1": {"(ζ, 0, 0)": {"ζ = 0": [0, 0, 0, 66, 77, 86, 93, 102, 122, 122, 123, 127, 134, 142, 150, 167, 170, 212, 213, 218, 225, 232, 246, 255, 261, 262, 274, 276, 283, 287, 294, 297, 308, 318, 319, 327], "ζ = 1/4*": [35, 38, 45, 72, 82, 84, 96, 101, 117, 118, 123, 127, 134, 143, 145, 161, 163, 207, 217, 221, 225, 231, 247, 257, 261, 264, 274, 277, 278, 290, 292, 298, 307, 319, 323, 331], "ζ = 1/2": [55, 60, 67, 68, 80, 93, 95, 102, 108, 116, 119, 131, 137, 139, 145, 153, 158, 202, 221, 225, 226, 229, 254, 257, 260, 260, 274, 278, 278, 287, 297, 298, 305, 320, 325, 335]}, "(0, ζ, 0)": {"ζ = 0": [0, 0, 0, 64, 77, 86, 93, 102, 122, 122, 123, 130, 132, 142, 150, 154, 167, 210, 212, 225, 232, 234, 246, 247, 261, 262, 274, 274, 283, 294, 297, 308, 312, 317, 318, 320], "ζ = 1/4*": [58, 66, 81, 82, 86, 102, 111, 114, 118, 130, 135, 138, 145, 153, 164, 168, 190, 204, 225, 237, 237, 242, 251, 255, 258, 262, 271, 279, 286, 289, 295, 296, 301, 308, 315, 319], "ζ = 1/2": [70, 70, 86, 86, 102, 102, 108, 108, 137, 137, 150, 150, 159, 159, 183, 183, 219, 219, 237, 237, 245, 245, 249, 249, 262, 262, 269, 269, 283, 283, 301, 301, 307, 307, 312, 312]}, "(0, 0, ζ)": {"ζ = 0": [0, 0, 0, 66, 77, 86, 93, 102, 122, 123, 123, 127, 135, 142, 150, 160, 167, 212, 213, 218, 225, 232, 246, 261, 262, 264, 274, 276, 278, 283, 294, 306, 308, 318, 318, 330], "ζ = 1/4*": [28, 31, 55, 61, 78, 79, 96, 103, 115, 115, 123, 133, 137, 141, 149, 156, 165, 207, 214, 218, 225, 232, 251, 253, 262, 274, 274, 276, 279, 283, 292, 296, 315, 318, 319, 334], "ζ = 1/2": [45, 51, 56, 61, 80, 91, 99, 102, 110, 111, 119, 127, 136, 144, 149, 155, 163, 202, 215, 218, 224, 232, 251, 256, 262, 271, 274, 277, 284, 287, 289, 291, 317, 320, 320, 338]}}, "density_of_states": {"bin_width_cm-1": 20, "percent_of_modes": [0, 0, 2, 6, 8, 9, 8, 7, 5, 2, 4, 8, 10, 9, 10, 10, 2]}, "mean_frequency_cm-1": 199, "mean_frequency_by_element_cm-1": {"Sr": 114, "Cu": 128, "Cr": 215, "S": 246}, "debye_temperature_of_the_mean_frequency_K": 382, "widest_gap_cm-1": 0, "zero_point_energy_meV_per_atom": 37.0, "vibrational_free_energy_meV_per_atom": {"50 K": 37, "100 K": 34, "200 K": 18, "298 K": -8, "600 K": -130, "1000 K": -351}, "vibrational_entropy_J_per_K_mol_atoms": {"50 K": 2.6, "100 K": 9.0, "200 K": 21.1, "298 K": 29.8, "600 K": 46.4, "1000 K": 59.0}, "isochoric_heat_capacity_J_per_K_mol_atoms": {"50 K": 5.5, "100 K": 13.5, "200 K": 20.7, "298 K": 22.9, "600 K": 24.4, "1000 K": 24.7}, "isochoric_specific_heat_at_298_K_J_per_g_K": 0.458, "mean_on_site_force_constant_N_per_m": {"Sr": 76, "Cu": 75, "Cr": 157, "S": 122}, "rms_displacement_along_one_axis_at_298_K_Å": {"Sr": 0.098, "Cu": 0.111, "Cr": 0.077, "S": 0.085}, "rms_displacement_along_one_axis_at_0_K_Å": {"Sr": 0.044, "Cu": 0.05, "Cr": 0.042, "S": 0.05}, "rms_displacement_by_axis_at_298_K_Å": {"Sr": {"a": 0.103, "b": 0.079, "c": 0.1}, "Cu": {"a": 0.127, "b": 0.105, "c": 0.099}, "Cr": {"a": 0.078, "b": 0.072, "c": 0.08}, "S": {"a": 0.09, "b": 0.081, "c": 0.084}}}, "structure": {"cell": {"a": 7.565, "b": 3.744, "c": 8.47, "beta": 106.69}, "sites": [["Sr", "2e", 0.2105, 0.25, 0.2556], ["Cu", "2e", 0.0836, 0.25, 0.5918], ["Cr", "2e", 0.6707, 0.25, 0.1521], ["S", "2e", 0.1198, 0.25, 0.8688], ["S", "2e", 0.5433, 0.25, 0.8571], ["S", "2e", 0.7544, 0.25, 0.4562]], "relaxed_in": "r²SCAN", "starting_structure": "a calculated one from the Open Quantum Materials Database"}, "ground_state": {"method": "r²SCAN", "program": "dft", "energy_above_hull_meV_per_atom": 31, "magnetic_order": "antiferromagnetic"}, "notes_on_the_results": {"notes": ["The zone's boundary is listed only where a wave doubles the cell. The softest mode there has 38% of its kinetic energy on Cu, 36% on S and 18% on Cr.", "The spectrum has no gap wider than 6 cm⁻¹.", "The forces are those of its calculated antiferromagnetic order at 0 K.", "The remaining notes are on the crystal's structure and ground state.", "Without a U, the gap in r²SCAN of a compound with moments on an open d shell can be several times too narrow."]}, "run_times": {"this_property": ["r²SCAN single point, 97 runs (spin-polarised): from 32 s (24 atoms, 144 k-points) to 5.2 min (48 atoms, 72 k-points) on 16 vCPUs, summing to 3.8 h.", "PBEsol+U single point, 12 runs (24 atoms, spin-polarised): from 19 s (15 k-points, light settings) to 45 s (18 k-points) on 4 vCPUs (Intel Xeon), summing to 6.2 min.", "PBEsol+U single point, 2 runs (24 atoms, spin-polarised): 32 s (84 k-points) and 46 s (96 k-points) on 16 vCPUs (Intel Xeon).", "PBEsol+U search for the lowest filling of the orbitals, 2 runs (24 atoms, spin-polarised, light settings): 20 s (8 k-points) and 28 s (6 k-points) on 4 vCPUs (Intel Xeon).", "PBEsol+U relaxation (24 atoms, 48 k-points, spin-polarised, 6 steps): 14 s on 16 vCPUs (AMD EPYC).", "PBEsol+U single point with band energies, 4 runs (24 atoms, 84 k-points, spin-polarised): from 24 s (bands at 26 k-points) to 84 s (bands at 114 k-points) on 16 vCPUs (Intel Xeon), summing to 2.8 min.", "PBEsol+U DFPT permittivity and Born charges with their ground state (24 atoms, 84 k-points, 180-point k-mesh for the density and further k-points of its own for the field's response, spin-polarised): 5.3 min on 32 vCPUs (Intel Xeon).", "phonopy, phonon spectrum and thermal properties from given force constants (12 atoms): 4 s on 4 vCPUs (AMD EPYC).", "phonopy, phonon density of states from given force constants (12 atoms): 3 s on 4 vCPUs (AMD EPYC).", "phonopy, phonon dispersion from given force constants (12 atoms): 2 s on 4 vCPUs (AMD EPYC).", "Together these used 65 vCPU-hours."]}}